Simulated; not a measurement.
{"formula": "Cr12P7", "space_group": "P-6", "property": "relaxed structure and formation energy", "method": {"name": "r²SCAN", "program": "dft", "known_error": "On magnetic metals in our tests, it missed measured formation enthalpies by 0.08 eV per atom and volumes by 2% on average."}, "notes": ["A learned potential took the relaxation's first steps, and DFT finished it. No distortion of lower symmetry was looked for, except any that an order of spins or orbitals brings, so the crystal may be unstable against one.", "The hull is built from a list of measured and predicted phases of these elements, in the same method. Most of those were relaxed by a learned potential and then loosely by DFT, which in a few left the potential's cell as it was.", "In our tests the cohesive energies of 22 transition metals missed by 0.4 eV per atom on average, and a compound carries its elements' errors in proportion.", "The states at the Fermi level are averaged over about 0.1 eV.", "A label such as Cr1 counts that element's sites, in the structure's order.", "Our list of phases has no other structure of this formula, so none was compared.", "r²SCAN puts the magnetic metals Cr, Fe and Co too low in energy beside many of their compounds, so one that has been made can seem unstable, most of all where that element is among its competing phases. In our tests, the formation energies of CoSb, Co₂P, Zr₂Co, HfCo₂, FeGe, FeSi and Cr₃Si lay about 0.1 to 0.2 eV per atom above measured ones, but those of Pt's alloys with Cr or Fe (CrPt₃, FePt, FePt₃ and Fe₃Pt) lay about as far below.", "r²SCAN can give a metal moments that are too large, or that the real one lacks, and can choose the wrong order.", "r²SCAN's large moments on Cr made several metals' volumes over 5% too large in our tests."], "caution": "Some of these results are doubtful; see the notes after them.", "values": {"formation_energy_eV_per_atom": -0.408, "energy_above_hull_meV_per_atom": 32, "cohesive_energy_eV_per_atom": 3.86, "band_gap_eV": 0.0, "states_at_fermi_level_per_eV_per_atom": 0.39, "unenhanced_sommerfeld_coefficient_mJ_per_K2_per_mol_of_atoms": 0.91, "density_g_per_cm3": 5.75, "volume_Å3_per_atom": 12.79, "magnetic_order": "ferrimagnetic", "kind_of_order_is_decided_in_this_method": false, "net_moment_μB_per_formula_unit": 0.59, "dimensions_of_bonding": 3, "is_polar": false, "nearest_neighbours_Å": {"Cr–P": 2.31}, "neighbours": {"Cr1": "4 P (2 at 2.31, 1 at 2.35 and 1 at 2.36 Å) and 8 Cr at 2.70 to 2.86 Å [CrP₄ tetrahedron, angles 94 to 117°]", "Cr2": "5 P (1 at 2.37, 2 at 2.40 and 2 at 2.43 Å) and 8 Cr (3 at 2.80, 1 at 2.86 and 4 at 2.99 Å)", "Cr3": "5 P (2 at 2.50, 2 at 2.52 and 1 at 2.55 Å) and 9 Cr at 2.75 to 3.11 Å", "Cr4": "5 P (4 at 2.46 and 1 at 2.48 Å) and 7 Cr at 2.69 to 3.06 Å", "P1": "9 Cr (3 at 2.36 and 6 at 2.50 Å)", "P2": "8 Cr at 2.35 to 2.52 Å", "P3": "8 Cr at 2.31 to 2.55 Å"}, "lowest_mixture_of_other_formulas": [{"formula": "Cr2P", "space_group": "P-62m", "share_of_atoms": 0.789, "formation_energy_eV_per_atom": -0.406, "structure_is_from": "the Materials Project"}, {"formula": "CrP", "space_group": "Pnma", "share_of_atoms": 0.21, "formation_energy_eV_per_atom": -0.571, "structure_is_from": "the Materials Project"}], "energy_above_that_mixture_meV_per_atom": 32}, "structure": {"cell": {"a": 8.987, "c": 3.473}, "sites": [["Cr", "3j", 0.0154, 0.27, 0], ["Cr", "3j", 0.1381, 0.6311, 0], ["Cr", "3k", 0.2052, 0.1946, 0.5], ["Cr", "3k", 0.5178, 0.1439, 0.5], ["P", "1a", 0, 0, 0], ["P", "3j", 0.4371, 0.284, 0], ["P", "3k", 0.1641, 0.4556, 0.5]], "relaxed_in": "r²SCAN", "before_relaxation": {"source": "a calculated one from the Materials Project", "space_group": "P-6", "cell": {"a": 8.976, "c": 3.459}, "sites": [["Cr", "3j", 0.018, 0.2722, 0], ["Cr", "3j", 0.1373, 0.6299, 0], ["Cr", "3k", 0.2106, 0.2055, 0.5], ["Cr", "3k", 0.5101, 0.1381, 0.5], ["P", "1a", 0, 0, 0], ["P", "3j", 0.4412, 0.2887, 0], ["P", "3k", 0.1703, 0.464, 0.5]]}}, "notes_on_the_results": {"notes": ["The formation energy is relative to antiferromagnetic bcc Cr and black P (measured enthalpies start from red P or else from white P, which lies higher).", "The magnetic order is undecided, since the lowest states are too close to rank with confidence.", "A non-collinear magnetic order, of which none was calculated, is likely to be lower.", "In its magnetic order, a distortion strains the crystal by up to 0.5% and shifts atoms by up to 0.06 Å, which is averaged out in the structure that is given."]}, "run_times": {"relaxation_and_ground_state": ["r²SCAN single point, 2 runs (19 atoms): 47 s (300 k-points, light settings) and 15 min (63 k-points, spin-polarised) on 4 vCPUs (Intel Xeon).", "r²SCAN single point, 89 runs (spin-polarised): from 24 s (19 atoms, 275 k-points, light settings) to 8.9 min (38 atoms, 252 k-points) on 16 vCPUs, summing to 3.5 h.", "r²SCAN single point, 27 runs (19 atoms, 300 k-points, spin-polarised, light settings): 3.5 to 6.5 min each on 32 vCPUs (AMD EPYC), summing to 2.2 h.", "r²SCAN relaxation, 14 runs (spin-polarised): from 2.5 min (19 atoms, 275 k-points, 7 steps) to 20 min (38 atoms, 150 k-points, 7 steps) on 16 vCPUs (AMD EPYC), summing to 2.3 h.", "r²SCAN single point with band energies (19 atoms, 504 k-points, bands at 264 k-points, spin-polarised): 5.1 min on 16 vCPUs (AMD EPYC).", "Together these used 167 vCPU-hours."]}}